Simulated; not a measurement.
{"formula": "SrZrO3", "space_group": "Pnma", "property": "point defect", "of": {"defect": "Cl on O's site", "site": ["O", "4c", 0.4814, 0.25, 0.5744]}, "method": {"name": "HSE06 supercell at one k-point, with the atoms relaxed from where r²SCAN left them after a search in PBEsol, and corrected for its size, with r²SCAN's changes of energy in a larger supercell of 200 atoms", "program": "VASP 6.6.1, with our DFT code for the band gap and the permittivities, and pydefect 0.10.1 for the correction", "known_error": "Twenty donors' levels were 0.13 eV from measured ones on average, but the eight deeper than 0.1 eV were 0.3 off and the worst 1.2; those tests had no larger supercell and no relaxation in the hybrid."}, "notes": ["Only the nearest neighbours are listed, so longer bonds may be left out. An element's sites are numbered in the order in which the structure lists them.", "The remaining notes are on the crystal's structure and ground state.", "The gap in r²SCAN is typically 20 to 30% too narrow, by our tests."], "caution": "Some of these results are doubtful; see the notes after them.", "values": {"host_band_gap_eV": 5.31, "stable_charges": [1, 0], "further_charges_may_be_stable": true, "transition_levels": [{"charges": "+1/0", "above_valence_band_eV": 5.31, "below_conduction_band_eV": 0.0, "kind": "shallow donor"}]}, "structure": {"cell": {"a": 5.839, "b": 8.209, "c": 5.794}, "sites": [["Sr", "4c", 0.0303, 0.25, 0.4933], ["Zr", "4a", 0, 0, 0], ["O", "4c", 0.4814, 0.25, 0.5744], ["O", "8d", 0.2147, 0.5393, 0.7145]], "relaxed_in": "r²SCAN", "starting_structure": "a measured one from the Crystallography Open Database"}, "ground_state": {"method": "r²SCAN", "program": "our DFT code", "energy_above_hull_meV_per_atom": 0, "magnetic_order": "none"}, "notes_on_the_results": {"notes": ["Charges from +1 to −1 were calculated, in a supercell of 80 atoms whose images lie 11.6 Å apart. There, at one mean-value k-point, away from Γ, VASP relaxed 24 defect structures with PBEsol, and then, with r²SCAN, the best at each charge that the defect held. A relaxation stops, often at its first step in the second functional, once it is predicted to gain under 4 meV more in the first or 8 meV in the second, and that gain is counted. One that runs out of steps may have up to 50 meV left. The size correction (after Kumagai and Oba) uses a static permittivity of 33 to 38 by axis. Each of two sites of O had its own search through the charges. The numbers here are for the site O1, on which the defect costs least in r²SCAN, to within 0.05 eV, at a charge of +1.", "VASP then relaxed the perfect cell and two of the defect's structures in HSE06, on the same lattice. The perfect cell's atoms moved by up to 0.01 Å, which gained 0.02 eV, and the defect's structures were given the same moves beforehand. The valence-band top is the perfect cell's highest level, moved by r²SCAN's step from its k-point to the true top, and the gap of 5.3 eV is HSE06's by our DFT code.", "With r²SCAN, VASP also relaxed the states that are stable or nearly so in a larger supercell, of 200 atoms whose images lie 15.4 Å apart, and corrected them likewise. That changed their energies by −0.11 eV at +1. HSE06 wasn't run in that cell, and its energies at those charges are given the same changes.", "As the Fermi level rises through the gap, the defect's charge goes from +1 to 0. (+1/0) is shallow: no deeper state of its electron was found, and a hydrogen-like model with a calculated band mass of 0.7 free-electron masses binds it by under 0.01 eV. No negative state was found to be stable in the gap.", "Counting from the valence-band top, the study from r²SCAN's energies, in the same gap, has (+1/0) shallow, under 0.01 eV from the conduction-band bottom by a hydrogen-like model.", "At a charge of +1, it has 2 Zr at 2.49 Å, 3 Sr at 2.69 to 3.15 Å and 2 O at 3.02 Å, where O had 2 Zr at 2.10 Å, 3 Sr at 2.53 to 3.23 Å and 2 O at 3.00 Å, and lies 0.3 Å off the site.", "In HSE06 some of the charge is in a band at a charge of 0, so that state is left out.", "The defect's own relaxation in HSE06 gained 0.01 eV at +1.", "At a charge of −1 the extra electrons spread widely from each of the search's usual starting structures that settled in PBEsol, whose conduction band lies too low. So four distorted starting structures were relaxed again at a k-point where that band lies 0.23 eV higher. None gave a settled structure with those electrons localised in the gap. A DX centre isn't ruled out.", "The levels on the other site are only for information, and are from r²SCAN's energies in the first supercell, counted from HSE06's valence-band top. On O2 it costs 0.03 eV more in mid-gap, and has (+1/0) shallow, under 0.01 eV from the conduction-band bottom by a hydrogen-like model.", "These further numbers aren't settled. A state at a charge of 0 isn't counted, since some of the charge is in a band. If it is counted, then by HSE06's own states, at +1 and 0, (+1/0) lies 0.23 eV inside the conduction band. The energy of so spread an electron depends on the cell. At its one k-point, the perfect crystal's lowest empty level lies 0.32 eV above the conduction-band bottom, and the electron gains up to 0.12 eV by exchange with itself.", "A shallow level's depth isn't the hybrid's own, since the model takes its mass and permittivity from the study in r²SCAN. HSE06 often makes so wide a gap too narrow, by a few tenths of an eV or, in the widest, by over 2 eV, so levels may lie further from one edge or both than is given, and one just inside the true gap may be missed."]}, "run_times": {"this_property": ["Our DFT code, r²SCAN single point (20 atoms, 36 k-points): 6 s on 4 vCPUs (Intel Xeon 6975P-C).", "Our DFT code, HSE06 single point with band energies (20 atoms, 24 k-points, bands at 7 k-points): 3.4 min on 16 vCPUs (Intel Xeon).", "Our DFT code, r²SCAN single point with band energies (20 atoms, 64 k-points, bands at 4 k-points): 8 s on 4 vCPUs (AMD EPYC 9R45).", "Our DFT code, r²SCAN DFPT Γ-point phonons, permittivity and Born charges with their ground state (20 atoms, 36 k-points, further k-points of its own for the field's response): 36 s on 16 vCPUs (Intel Xeon).", "pydefect, finite-size charge corrections, 30 runs: 1 to 3 s each on 4 vCPUs, summing to 62 s.", "Its runs, timed or not, include those on the perfect crystal, and the semilocal search for the defect's structures."]}}